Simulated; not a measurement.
{"material": "amorphous Si₄₆S₄₀Te₁₄", "nominal_atomic_percent": {"S": 40.0, "Si": 46.0, "Te": 14.0}, "how_its_cells_were_made": "A learned potential (a NEP) cooled 6 melts of about 100 atoms (starting temperature 1200 K) at 0.7 K/ps, under 0.3 GPa, and another, PET-MAD, annealed them. VASP, in r²SCAN+rVV10 without spin, then relaxed each glass's atoms and volume at 0 K. The melts were cooled under a load, which was chosen to bring six trial glasses near their measured densities. So fast a quench leaves more disorder than a real glass has, and the composition may really crystallise or unmix.", "cells": 6, "density": {"method": "The volume that VASP's r²SCAN+rVV10 gave after the learned potential's quench.", "known_error": "It was about 4% under the measured density in 32 chalcogenide glasses and films.", "g_per_cm3": 2.53}, "thermal_conductivity": {"method": "Calculated by the harmonic theory of Allen and Feldman, in r²SCAN+rVV10 without spin, by our plane-wave PAW DFT code. That relaxed each cell's atoms again at its volume, to 0.003 eV/Å, and found its force constants by perturbation theory, at 300 eV and Γ. They were interpolated to 4×4×4 wavevectors, with the long-ranged forces of the Born charges. A mode's diffusivity sums its couplings to the others by the heat flux, and we gave that sum's delta function a Gaussian's standard deviation of 0.74 to 0.76 meV, which is four spacings of the lower half of the modes. The modes have Bose–Einstein statistics, and the structure is frozen at every temperature. Anharmonicity, the long free paths of sound waves, any electrons' heat and a film's interfaces are left out.", "known_error": "It usually reads low, and it failed its check on changes. For about 35 chalcogenide glasses and films at room temperature, it gave a median of about 0.75 of the measured value, and 0.6 to 1.15 for eight in ten. Most bulk selenides read about 0.7, as did Ge₂Sb₂Te₅, the best-measured film, while one laboratory's films and two Te-rich glasses mostly read high. It followed the changes among bulk Ge–Ga–Se glasses, but among like tellurides it did worse than assuming none. Other temperatures are unchecked, and many such glasses soften or crystallise below 600 K.", "numerical_tests": "In tests on about ten chalcogenide cells, another k-point moved the value at 300 K by up to 4%, and the recommended 500 eV by about 1% at most. Leaving out the Born charges' forces lowered it by 2 to 6%. VASP's force constants, with our own sum, gave 7% more in one cell. Twice the atoms moved GeSe₂'s by −1 ± 3%.", "cautions": ["Some of these results are doubtful; see the notes after them."], "at_300_k_w_per_m_k": 0.212, "its_standard_error_over_the_cells": 0.004, "by_cell_at_300_k_w_per_m_k": {"1": 0.217, "2": 0.217, "3": 0.207, "4": 0.228, "5": 0.199, "6": 0.204}, "thermal_diffusivity_at_300_k_mm2_per_s": 0.175, "by_temperature_w_per_m_k": {"100 K": 0.155, "150 K": 0.181, "200 K": 0.196, "250 K": 0.206, "300 K": 0.212, "400 K": 0.219, "500 K": 0.223, "600 K": 0.225}, "notes_on_the_results": {"cautions": ["In cell 3, some interpolated modes away from Γ are imaginary, and are left out."]}}, "minimum_thermal_conductivity": {"method": "Cahill and Pohl's formula, for comparison, with the speeds of sound from Voigt's averages of VASP's r²SCAN+rVV10 elastic constants. For those a learned potential proposed how the ions follow a strain.", "known_error": "It reads high. For about 35 chalcogenides, the value at 300 K was a median 1.3 times the measured one, and 1.1 to 2.1 for eight in ten. Such cells' Young's moduli average about 14% under the measured ones, so the speeds are probably a little low.", "longitudinal_and_transverse_speeds_km_per_s": [3.37, 1.96], "at_300_k_w_per_m_k": 0.42, "at_high_temperature_w_per_m_k": 0.43}, "thermodynamics": {"method": "Our harmonic sums over the same r²SCAN+rVV10 modes of our DFT code, at constant volume.", "known_error": "They weren't checked against measurements. They leave out anharmonicity, expansion, the glass transition and the configurational entropy.", "heat_capacity_j_per_g_k": {"100 K": 0.254, "150 K": 0.342, "200 K": 0.406, "250 K": 0.45, "300 K": 0.48, "400 K": 0.515, "500 K": 0.534, "600 K": 0.545}, "vibrational_entropy_at_300_k_j_per_k_and_mole_of_atoms": 27.6, "zero_point_energy_mev_per_atom": 50.7}, "vibrations": {"method": "Our sums over the same harmonic r²SCAN+rVV10 modes and Allen–Feldman diffusivities of our DFT code, with the cells pooled. A participation ratio is 1 where all atoms share a mode's energy equally.", "known_error": "They weren't checked against measurements. In four cells of various glasses, VASP's wavenumbers agreed within about 5 cm⁻¹ (root mean square). So small a cell describes the lowest band poorly, and overstates a localised mode's participation ratio.", "columns": ["per cent of the modes", "their mean diffusivity in mm²/s", "per cent of the conductivity at 300 K", "their mean participation ratio at Γ", "per cent of the infrared intensity at Γ, by the Born charges of every cell"], "by_wavenumber_per_cm": {"0 to 50": [7.1, 0.432, 20.9, 0.17, 0.3], "50 to 100": [13.2, 0.284, 25.4, 0.3, 0.7], "100 to 150": [13.0, 0.215, 18.5, 0.37, 1.3], "150 to 200": [12.1, 0.181, 14.1, 0.42, 2.7], "200 to 250": [7.2, 0.125, 5.6, 0.34, 2.5], "250 to 300": [5.1, 0.08, 2.4, 0.25, 3.7], "300 to 350": [5.0, 0.064, 1.8, 0.19, 5.6], "350 to 400": [5.6, 0.056, 1.7, 0.17, 6.7], "400 to 450": [7.9, 0.06, 2.3, 0.2, 18.3], "450 to 500": [9.6, 0.101, 4.3, 0.23, 35.7], "500 to 550": [9.2, 0.064, 2.5, 0.18, 14.5], "550 to 600": [4.5, 0.03, 0.5, 0.1, 7.6], "600 to 650": [0.4, 0.003, 0.0, 0.04, 0.4]}}, "dielectric_response": {"method": "Perturbation theory in r²SCAN+rVV10 by our DFT code, on one shifted k-point, with the ions' part from the harmonic modes at Γ. One soft mode can dominate that part in a cell, so these are medians over every cell.", "known_error": "These weren't checked against measurements, and defect levels in a quenched cell's gap can inflate them. In 99 chalcogenide cells the electronic constant was a median 6% above that of a method in VASP, and the static one 9%.", "electronic_dielectric_constant": 5.68, "static_dielectric_constant": 7.67, "mean_born_charges_e": {"S": -1.49, "Si": 1.51, "Te": -0.8}}, "run_times": ["r²SCAN+rVV10 relaxation, perturbation theory with a field and Allen–Feldman sums in our DFT code, 6 runs (100 atoms): 459 to 606 s each on 16 vCPUs (AMD EPYC)."]}